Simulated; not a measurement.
{"material": "amorphous Sr₀.₈Si₀.₂O₁.₂ on InP", "family": "amorphous insulators on silicon, germanium and other cubic channels", "design": {"channel": "InP", "host": "Sr", "guest": "Si", "share": 0.2, "nitrogen": 0}, "what": "one cell of amorphous Sr₀.₈Si₀.₂O₁.₂", "formula": "Sr36O54Si9", "method": "Quenched from the melt with the learned potential PET-MAD, which also gave the vibrations, and relaxed with its cell in r²SCAN (our DFT code). The gap with vibrations is from one snapshot, so its difference from the gap at rest is noisy. A gap is at Γ. It passes over one filled level for every 20 anions, and up to as many empty ones that are spread over fewer than ten atoms. Our DFT code is version 0.2.0, and VASP is version 6.6.1, in our patched build r10. PET-MAD gives forces in two ways, as the gradient of its energy and by a quicker direct prediction, which needn't agree with it. This cell was quenched with the gradient, and the glasses in the method's own check against measurements with the direct forces. The optical permittivity is from r²SCAN in VASP.", "check_against_measurements": {"summary": "This method failed its check, against internal photoemission from one group on 12 channels and photoemission from seven groups on silicon. Between channels, a change in the insulator's conduction edge over the channel's valence edge was 0.68 eV off (root mean square), where 0.5 was allowed and predicting no change gives 0.70. A change of insulator was 0.69 eV off for electrons, against 0.64, and 0.87 for holes, against 0.92. Without silica, both were about twice as far off as predicting no change. Against internal photoemission, the conduction edges of insulators other than silica lay 0.5 eV too low on silicon, on average, and 0.5 eV too high on germanium. Barriers for holes were 0.7 eV too high on average, and Al₂O₃'s and HfO₂'s on silicon 0.9 to 2.3 eV too high. Nine of the alloy channels weren't compared, SiGe among them. The channel's gap, which the barrier for electrons subtracts, is unchecked, as are the density, the permittivity and the bonds.", "properties": {}}, "caveats": ["By our own rule, a cell is partly crystallised if its cations' strongest Bragg peak is over half a perfect crystal's. Glassy ones have 0.15 to 0.4 of it, and some lie between.", "The hybrid's gaps of these glasses can miss those of real films by about 2 eV either way. Silica's is 9.9 eV against a measured 8.9 (Afanas'ev and Stesmans, 2000)."], "quench_ps": 13.8, "partly_crystallised": false, "density_g_cm3": 4.063, "optical_permittivity_zz": 2.986, "gap_ev": {"r2scan": 3.114, "hse06": 4.098, "dielectric_dependent_pbe0": 5.565, "dielectric_dependent_pbe0_with_vibrations": 5.485}, "cations": {"Si": {"anions_around": 4.0, "median_bond_angstrom": 1.638}, "Sr": {"anions_around": 5.639, "median_bond_angstrom": 2.528}}, "largest_force_left_ev_angstrom": 0.062, "structure_from_learned_potential": {"lattice_angstrom": [[12.097, 0.0, 0.0], [0.0, 12.097, 0.0], [0.0, 0.0, 12.097]], "sites_fractional": [["O", 0.2017, 0.0752, 0.7081], ["Sr", 0.6185, 0.0977, 0.3193], ["O", 0.7067, 0.5052, 0.9081], ["O", 0.5051, 0.6199, 0.3684], ["Sr", 0.1246, 0.4, 0.2862], ["Sr", 0.1781, 0.204, 0.5387], ["O", 0.6707, 0.2052, 0.7323], ["Sr", 0.2447, 0.8979, 0.5996], ["O", 0.405, 0.2288, 0.6387], ["O", 0.9679, 0.4927, 0.8389], ["Sr", 0.5779, 0.3381, 0.6114], ["O", 0.227, 0.4743, 0.6826], ["Sr", 0.1397, 0.5987, 0.8325], ["O", 0.5528, 0.1473, 0.5009], ["O", 0.3203, 0.4704, 0.2309], ["Si", 0.0354, 0.6604, 0.1516], ["Sr", 0.812, 0.7909, 0.5776], ["Sr", 0.8501, 0.6245, 0.9566], ["O", 0.0086, 0.7844, 0.2005], ["Sr", 0.5301, 0.1104, 0.8462], ["O", 0.5112, 0.4855, 0.7294], ["O", 0.6981, 0.7618, 0.0819], ["Sr", 0.4701, 0.3699, 0.2903], ["Si", 0.2207, 0.0792, 0.8415], ["O", 0.2059, 0.7701, 0.7697], ["O", 0.9271, 0.38, 0.3385], ["Sr", 0.7321, 0.8708, 0.9081], ["O", 0.8913, 0.9781, 0.6726], ["O", 0.412, 0.7432, 0.0652], ["Sr", 0.3318, 0.3421, 0.7898], ["Sr", 0.7106, 0.0654, 0.6082], ["O", 0.6312, 0.8785, 0.6149], ["Si", 0.1206, 0.1473, 0.2046], ["O", 0.8274, 0.7359, 0.7806], ["O", 0.1267, 0.9966, 0.892], ["O", 0.8301, 0.4472, 0.6693], ["Sr", 0.0815, 0.7664, 0.3987], ["O", 0.9926, 0.1292, 0.5505], ["O", 0.8999, 0.2256, 0.9367], ["Sr", 0.6887, 0.5888, 0.7256], ["Sr", 0.8391, 0.0931, 0.063], ["Si", 0.6226, 0.5674, 0.4145], ["Si", 0.5214, 0.8913, 0.69], ["O", 0.9041, 0.703, 0.4309], ["O", 0.1978, 0.2086, 0.8812], ["O", 0.5389, 0.8871, 0.8218], ["Sr", 0.6018, 0.2343, 0.084], ["O", 0.0003, 0.0887, 0.1863], ["Sr", 0.8723, 0.5145, 0.4685], ["Sr", 0.9866, 0.1306, 0.7747], ["O", 0.1968, 0.6177, 0.521], ["O", 0.845, 0.9961, 0.4616], ["O", 0.1335, 0.1849, 0.3336], ["Sr", 0.0061, 0.8547, 0.797], ["O", 0.0078, 0.318, 0.7243], ["O", 0.7534, 0.2073, 0.2207], ["O", 0.91, 0.9304, 0.9569], ["Sr", 0.9174, 0.1833, 0.3539], ["Si", 0.44, 0.1191, 0.5708], ["O", 0.0864, 0.67, 0.0247], ["O", 0.92, 0.5893, 0.1476], ["O", 0.2133, 0.0557, 0.1655], ["Si", 0.9583, 0.4404, 0.7133], ["O", 0.7117, 0.5833, 0.3126], ["O", 0.6439, 0.0466, 0.0056], ["Sr", 0.0557, 0.3292, 0.9532], ["O", 0.1362, 0.2601, 0.1292], ["Si", 0.1571, 0.4997, 0.5715], ["Sr", 0.3227, 0.1947, 0.0576], ["O", 0.2992, 0.8257, 0.4056], ["Sr", 0.0699, 0.9278, 0.0729], ["O", 0.045, 0.9085, 0.537], ["O", 0.4643, 0.1764, 0.2145], ["Sr", 0.8181, 0.7481, 0.2542], ["Sr", 0.2794, 0.5941, 0.0811], ["O", 0.5388, 0.9219, 0.2955], ["Sr", 0.3439, 0.8394, 0.8948], ["O", 0.4782, 0.0206, 0.6618], ["Sr", 0.3666, 0.6151, 0.6937], ["O", 0.1648, 0.4013, 0.4832], ["O", 0.6653, 0.637, 0.5221], ["O", 0.3401, 0.0704, 0.498], ["O", 0.027, 0.5167, 0.6204], ["O", 0.34, 0.0427, 0.8943], ["Sr", 0.5146, 0.4698, 0.9389], ["Sr", 0.7862, 0.4189, 0.2087], ["Sr", 0.5475, 0.8951, 0.1027], ["Sr", 0.3425, 0.0031, 0.311], ["O", 0.4661, 0.2779, 0.9366], ["Si", 0.9498, 0.0027, 0.5492], ["Sr", 0.7736, 0.3322, 0.8368], ["O", 0.5846, 0.432, 0.1386], ["O", 0.3101, 0.5233, 0.8997], ["O", 0.4279, 0.8054, 0.6492], ["Sr", 0.5682, 0.629, 0.1616], ["Sr", 0.3037, 0.6264, 0.3543], ["O", 0.6098, 0.4357, 0.4377], ["Sr", 0.505, 0.8068, 0.4487], ["O", 0.1288, 0.6097, 0.2352]]}, "structure_after_r2scan": {"lattice_angstrom": [[12.121, 0.417, -0.151], [0.417, 12.015, 0.36], [-0.151, 0.36, 12.015]], "sites_fractional": [["O", 0.2267, 0.0701, 0.7245], ["Sr", 0.6305, 0.0837, 0.3208], ["O", 0.6899, 0.5194, 0.9034], ["O", 0.5053, 0.6311, 0.3423], ["Sr", 0.1195, 0.4024, 0.2984], ["Sr", 0.181, 0.1975, 0.5451], ["O", 0.6648, 0.2213, 0.7279], ["Sr", 0.2435, 0.9072, 0.5969], ["O", 0.3962, 0.2341, 0.6294], ["O", 0.9658, 0.5015, 0.8447], ["Sr", 0.5506, 0.359, 0.6158], ["O", 0.2352, 0.4803, 0.682], ["Sr", 0.1419, 0.5852, 0.8337], ["O", 0.546, 0.1609, 0.4866], ["O", 0.3151, 0.4501, 0.2577], ["Si", 0.0351, 0.6711, 0.1404], ["Sr", 0.8317, 0.7923, 0.5828], ["Sr", 0.8415, 0.6229, 0.9518], ["O", 0.9981, 0.792, 0.1915], ["Sr", 0.5322, 0.1193, 0.8436], ["O", 0.5007, 0.5218, 0.7185], ["O", 0.699, 0.7727, 0.0671], ["Sr", 0.4819, 0.3533, 0.2976], ["Si", 0.2363, 0.0561, 0.8606], ["O", 0.222, 0.7469, 0.7494], ["O", 0.9233, 0.3751, 0.3404], ["Sr", 0.7571, 0.8933, 0.9023], ["O", 0.8898, 0.9892, 0.6902], ["O", 0.4102, 0.6647, 0.0112], ["Sr", 0.296, 0.3132, 0.7931], ["Sr", 0.7069, 0.0768, 0.613], ["O", 0.6418, 0.8712, 0.6162], ["Si", 0.1249, 0.1477, 0.2139], ["O", 0.8446, 0.7481, 0.7878], ["O", 0.1776, 0.9422, 0.899], ["O", 0.8247, 0.4779, 0.6721], ["Sr", 0.0723, 0.7684, 0.398], ["O", 0.0074, 0.118, 0.5585], ["O", 0.8835, 0.2435, 0.9533], ["Sr", 0.6678, 0.6208, 0.7185], ["Sr", 0.8441, 0.0982, 0.0744], ["Si", 0.6191, 0.568, 0.4002], ["Si", 0.5361, 0.8968, 0.6933], ["O", 0.9012, 0.7035, 0.4264], ["O", 0.1728, 0.171, 0.9038], ["O", 0.5606, 0.89, 0.8259], ["Sr", 0.5992, 0.2405, 0.077], ["O", 0.0082, 0.09, 0.1966], ["Sr", 0.867, 0.5125, 0.4665], ["Sr", 0.9808, 0.1306, 0.8038], ["O", 0.1854, 0.607, 0.5004], ["O", 0.844, 0.008, 0.4749], ["O", 0.1438, 0.1711, 0.3451], ["Sr", 0.0244, 0.845, 0.8058], ["O", 0.9924, 0.3242, 0.735], ["O", 0.7514, 0.2049, 0.2266], ["O", 0.9345, 0.9697, 0.943], ["Sr", 0.9231, 0.1786, 0.3619], ["Si", 0.4435, 0.1271, 0.565], ["O", 0.0821, 0.6871, 0.0129], ["O", 0.9281, 0.5943, 0.1415], ["O", 0.2208, 0.0607, 0.1668], ["Si", 0.9516, 0.4546, 0.7206], ["O", 0.7143, 0.5717, 0.3045], ["O", 0.6558, 0.0539, 0.0054], ["Sr", 0.0524, 0.3334, 0.9634], ["O", 0.1301, 0.2688, 0.1448], ["Si", 0.1505, 0.498, 0.5744], ["Sr", 0.3168, 0.2151, 0.0606], ["O", 0.3064, 0.8191, 0.4211], ["Sr", 0.0862, 0.9336, 0.076], ["O", 0.0317, 0.8901, 0.5612], ["O", 0.4698, 0.1694, 0.2078], ["Sr", 0.8115, 0.7396, 0.2448], ["Sr", 0.2691, 0.5484, 0.0843], ["O", 0.5452, 0.9164, 0.2839], ["Sr", 0.3551, 0.8168, 0.8752], ["O", 0.5019, 0.0327, 0.6612], ["Sr", 0.3484, 0.6387, 0.6375], ["O", 0.1446, 0.3922, 0.5012], ["O", 0.6576, 0.6397, 0.5047], ["O", 0.3476, 0.0676, 0.5014], ["O", 0.0265, 0.5274, 0.6305], ["O", 0.3617, 0.0413, 0.9167], ["Sr", 0.4979, 0.4844, 0.9213], ["Sr", 0.786, 0.4089, 0.2009], ["Sr", 0.5492, 0.917, 0.0828], ["Sr", 0.3535, 0.0137, 0.3126], ["O", 0.459, 0.2854, 0.9236], ["Si", 0.9483, 0.0027, 0.5675], ["Sr", 0.7651, 0.3479, 0.8287], ["O", 0.5765, 0.4286, 0.1343], ["O", 0.2301, 0.4285, 0.9419], ["O", 0.4367, 0.821, 0.6603], ["Sr", 0.5715, 0.6265, 0.1358], ["Sr", 0.3056, 0.6276, 0.3415], ["O", 0.6009, 0.439, 0.4379], ["Sr", 0.5145, 0.8033, 0.4478], ["O", 0.1347, 0.6168, 0.2257]]}, "run_times": ["r²SCAN and HSE06 on the channel's crystal in our DFT code (8 atoms): 28 s on 16 vCPUs (AMD EPYC).", "melt and quench of the insulator on the channel with PET-MAD, 10 runs (243 atoms): 553 to 802 s each on 16 vCPUs (Intel Xeon).", "r²SCAN relaxation of the stack in our DFT code, 10 runs (243 atoms): 340 to 906 s each on 16 vCPUs (AMD EPYC, Intel Xeon).", "melt, quench and vibrations of the glass with PET-MAD, on its energy's gradient, 6 runs (99 atoms): 2,998 to 3,094 s each on 4 vCPUs (AMD EPYC).", "r²SCAN relaxation of the glass in our DFT code, 6 runs (99 atoms): 210 to 465 s each on 16 vCPUs (AMD EPYC, Intel Xeon).", "levels of the glass in our DFT code, once with HSE06 and twice with dielectric-dependent PBE0, 6 runs (99 atoms): 215 to 635 s each on 16 vCPUs (AMD EPYC, Intel Xeon)."]}